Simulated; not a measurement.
{"formula": "Sc5NSe4", "space_group": "I4/m", "property": "magnetic moments under pressure", "method": {"name": "r²SCAN, from cells of slightly less and more volume with the shape and atoms relaxed, at 0 K", "program": "dft", "known_error": "In our tests of r²SCAN on three strongly magnetic metals, the net moment's fall with pressure was within 12% of the measured one in two of them, but three times too small in YFe₂, and in 29 crystals whose d ln m/d ln V was 1 or more, another meta-GGA found no magnetic order in half, and typically differed by a factor of two in the rest."}, "caution": "The crystal's structure or ground state is in some doubt; see the notes after the results.", "structure": {"cell": {"a": 8.411, "c": 5.301}, "sites": [["Sc", "2a", 0, 0, 0], ["Sc", "8h", 0.2524, 0.4139, 0], ["N", "2b", 0, 0, 0.5], ["Se", "8h", 0.0939, 0.6949, 0]], "relaxed_in": "r²SCAN", "starting_structure": "a calculated one from the Alexandria database"}, "values": {"log_moment_slope_with_log_volume": 0.87, "hydrostatic_bulk_modulus_GPa": 85.0}, "ground_state": {"method": "r²SCAN", "program": "dft", "energy_above_hull_meV_per_atom": 107, "magnetic_order": "ferromagnetic", "kind_of_order_is_decided_in_this_method": false}, "notes_on_the_results": {"notes": ["With 2% less and more volume (steps of 0.02 in ln V), and the shape and atoms relaxed, in the same magnetic order, the pressure changes by +1.79 and −1.61 GPa, which is a bulk modulus of 85.0 GPa. Each 1% of volume changes a by 0.37% and c by 0.26%.", "The integral of the spin density's size, which is 0.06 μB per atom, changes by −1.59% when squeezed and by +1.89% when stretched, so d ln m/d ln V is 0.87. The net moment changes by −0.004 and +0.007 μB per formula unit.", "The remaining notes are on the crystal's structure and ground state.", "The magnetic order is undecided, since the lowest states are too close to rank with confidence. DFT often gives a metal weak moments that the real one lacks, so this one's may not be real."]}, "run_times": {"this_property": ["r²SCAN relaxation in a fixed cell, 5 runs (10 atoms, 500 k-points, spin-polarised): from 13 s (3 steps) to 52 s (4 steps) on 16 vCPUs, summing to 2.4 min."]}}